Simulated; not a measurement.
{"material": "AlN with Mg on 16.7% of the cation sites and Ta on 8.33% of the cation sites, as a (0001) film at +2% biaxial strain", "wanted": "its permittivity, stiffness and piezoelectric constants", "series": ["AlN with 8 Mg on cation sites and 4 Ta on cation sites, in a cell of 48 formula units, as a film: the strain changes", "AlN with 2n Mg on cation sites and n Ta on cation sites, in a cell of 48 formula units, as a film at +2% strain: the number n changes"], "method": "Plane-wave PAW DFT in our DFT code, at 0 K, in a neutral periodic cell of 48 formula units, Al36Mg8Ta4N48, with a smooth cutoff centred at 570 eV (510 in HSE06). Structures were searched with the learned potential PET-MAD, and relaxed on the forces of r²SCAN+rVV10. The cations are in one fixed quasi-random arrangement. The film is a bulk cell with no surfaces, whose plane is held at this strain from the same composition's stress-free wurtzite phase (positive is tensile). Its height is free. Values in r²SCAN, PBEsol and LDA are each relaxed again in that functional, on its own lattice. Gaps are between the last filled and the first empty level on four k-points that include Γ, after a search for lower electronic states, and HSE06's are on the r²SCAN+rVV10 structures. Optical permittivities and Born charges are by perturbation theory, on k-points that our DFT code refines. The ions' harmonic response, the stiffness and the Berry phases are by finite differences on the k-point (¼, ¼, ¼).", "definitions": "Permittivities are relative and at fixed strain, stiffnesses are at fixed field, and piezoelectric constants are the proper ones. All are those of one domain, with no part from moving walls, hopping defects or a change of phase. Axis 3 is c, from a cation to the anion that it bonds along c, and the tensors are averaged about it. d33f = e33/C33 and e31f = e31 − e33·C13/C33 are a clamped film's, kt² = e33²/(e33² + ε₀·ε33·C33), and the sound speed is the longitudinal one at open circuit. Stiffnesses are the slopes of the stress in the strained state, and C13 is that of σ3. The effective polar frequency is that at which one vibration with all the Born charges' strength would give the ions' part of the permittivity. The shifts are means along axis 3, for a field or a strain along it, and linearity is tested only there. Coordinations are Hoppe's effective ones.", "known_errors": ["Mean errors of r²SCAN+rVV10 against measurements at room temperature, with marks that were set beforehand: undoped wurtzites' stiffness, 5% on 15 values (mark 10%); undoped wurtzites' piezoelectric constants, 17% on 6 values (mark 20%); undoped wurtzites' static permittivity, 8% on 5 values (mark 15%); AlScN's stiffness, 5% on 14 values (mark 10%) and 8% on 6 changes with doping (mark 50%); AlScN's piezoelectric constants e, 10% on 11 values (mark 20%) and 22% on 2 changes with doping (mark 50%); AlScN's piezoelectric constants d, 13% on 7 values (mark 30%); d33 in wurtzite alloys other than AlScN, 57% on 4 values (mark 30%), which misses; their gain in d33, 37% on 6 changes with doping (mark 50%); AlN alloys' coupling, 36% on 7 values (mark 30%) and 65% on 2 changes with doping (mark 50%), which misses; AlN alloys' sound speed, 6% on 5 values (mark 7%) and 20% on 3 changes with doping (mark 50%); AlN alloys' static permittivity, 19% on 8 values (mark 20%); wurtzites' optical permittivity, 12% on 11 values (mark 10%) and 37% on 5 changes with doping (mark 50%), which misses.", "For AlN and its alloys alone, the sizes were off by these amounts: static permittivity −35 to +15% (9 values); constants e −13 to +24% (14 values); constants d −22 to +28% (9 values); coupling −4 to +94% (7 values); stiffness −16 to +14% (19 values); optical permittivity −6 to −3% (3 values).", "Most alloys' measured values are films' or resonators', and laboratories differ by up to about half, so that error may not all be the method's. Strained films, GaN's piezoelectric constants and hosts other than AlN, GaN and ZnO weren't checked against measurements.", "Against denser k-meshes, in three alloys, the semilocal permittivities, stiffnesses and e33 moved by 0.2% at most, and the shears' e by under 2%.", "In 8 polar cells VASP, along our DFT code's patterns of shifts, differed on average by 12.6% in the ions' part of ε33, 1.2% in e33 and 0.3% in C33.", "In 12 nitride alloys, the standard deviation between two or three quasi-random arrangements was 0 to 8% in e33, 1 to 12% in d33f and 0 to 5% in ε33."], "phases": {"wurtzite": {"static_permittivity_33": {"r²SCAN+rVV10": 11.1, "r²SCAN": 11.07, "PBEsol": 12.06, "LDA": 11.85}, "static_permittivity_11": {"r²SCAN+rVV10": 8.83, "r²SCAN": 8.88, "PBEsol": 9.42, "LDA": 9.18}, "optical_permittivity_33": {"r²SCAN+rVV10": 4.86, "r²SCAN": 4.84, "PBEsol": 5.35, "LDA": 5.27}, "optical_permittivity_11": {"r²SCAN+rVV10": 4.61, "r²SCAN": 4.59, "PBEsol": 5.03, "LDA": 4.95}, "e33_C_per_m2": {"r²SCAN+rVV10": 2.38, "r²SCAN": 2.29, "PBEsol": 2.51, "LDA": 2.64}, "e31_C_per_m2": {"r²SCAN+rVV10": -0.47, "r²SCAN": -0.44, "PBEsol": -0.51, "LDA": -0.55}, "e15_C_per_m2": {"r²SCAN+rVV10": -0.15, "r²SCAN": -0.13, "PBEsol": -0.17, "LDA": -0.19}, "d33f_pm_per_V": {"r²SCAN+rVV10": 10.55, "r²SCAN": 10.06, "PBEsol": 12.5, "LDA": 12.79}, "e31f_C_per_m2": {"r²SCAN+rVV10": -1.64, "r²SCAN": -1.52, "PBEsol": -1.88, "LDA": -2.04}, "thickness_coupling_kt2_percent": {"r²SCAN+rVV10": 20.4, "r²SCAN": 19.1, "PBEsol": 22.7, "LDA": 24.4}, "C33_GPa": {"r²SCAN+rVV10": 226, "r²SCAN": 228, "PBEsol": 201, "LDA": 207}, "C11_GPa": {"r²SCAN+rVV10": 312, "r²SCAN": 310, "PBEsol": 291, "LDA": 306}, "C12_GPa": {"r²SCAN+rVV10": 112, "r²SCAN": 109, "PBEsol": 110, "LDA": 118}, "C13_GPa": {"r²SCAN+rVV10": 111, "r²SCAN": 108, "PBEsol": 109, "LDA": 117}, "C44_GPa": {"r²SCAN+rVV10": 113, "r²SCAN": 113, "PBEsol": 104, "LDA": 109}, "sound_speed_along_c_km_per_s": {"r²SCAN+rVV10": 8.48, "r²SCAN": 8.48, "PBEsol": 8.15, "LDA": 8.24}, "gap_eV": {"r²SCAN+rVV10": 2.51, "r²SCAN": 2.53, "PBEsol": 2.15, "LDA": 2.11, "HSE06": 3.33}, "lattice_constants_A": {"r²SCAN+rVV10": [3.243, 4.937], "r²SCAN": [3.247, 4.949], "PBEsol": [3.252, 4.936], "LDA": [3.227, 4.889]}, "what_explains_them_in_r²SCAN+rVV10": {"c_over_a": 1.522, "mean_u": 0.3923, "least_and_most_buckling_of_a_column_A": [0.33, 0.63], "volume_per_cation_site_A3": 22.49, "density_g_per_cm3": 3.941, "by_element": {"Al": {"coordination": 3.9, "bond_A": 1.91, "bader_charge_e": 2.49, "born_charge_11_33_e": [2.61, 2.76], "shift_against_N_pm_per_MV_per_cm": 0.26, "shift_against_N_pm_per_percent_of_strain": 1.17}, "Mg": {"coordination": 3.9, "bond_A": 2.07, "bader_charge_e": 1.7, "born_charge_11_33_e": [1.82, 2.05], "shift_against_N_pm_per_MV_per_cm": 0.32, "shift_against_N_pm_per_percent_of_strain": 1.77}, "Ta": {"coordination": 3.9, "bond_A": 1.954, "bader_charge_e": 2.51, "born_charge_11_33_e": [3.63, 4.4], "shift_against_N_pm_per_MV_per_cm": 0.31, "shift_against_N_pm_per_percent_of_strain": 1.98}, "N": {"coordination": 3.8, "bond_A": 1.933, "bader_charge_e": -2.36, "born_charge_11_33_e": [-2.56, -2.78]}}, "mean_stress_in_the_plane_GPa": 7.0, "effective_polar_frequency_11_33_per_cm": [605, 537], "ions'_part_of_the_permittivity_33": {"linear": 6.23, "between fields of ±1 MV/cm": 6.24}, "with_the_ions_clamped": {"e33_C_per_m2": -0.34, "C33_GPa": 392}, "ions'_part_of_e33_C_per_m2": {"linear": 2.72, "between strains of ±0.5%": 2.72}}}}, "changes": {"from": "AlN with Mg on 16.7% of the cation sites and Ta on 8.33% of the cation sites, as a (0001) film at 0% biaxial strain", "the wurtzite phase's static permittivity along c": {"r²SCAN+rVV10": 0.77, "r²SCAN": 0.73, "PBEsol": 0.92, "LDA": 0.95, "methods_agree_on_the_sign": "yes"}, "the wurtzite phase's e33, in C/m²": {"r²SCAN+rVV10": 0.57, "r²SCAN": 0.54, "PBEsol": 0.61, "LDA": 0.64, "methods_agree_on_the_sign": "yes"}, "the wurtzite phase's d33 with its plane clamped, in pm/V": {"r²SCAN+rVV10": 4.17, "r²SCAN": 3.93, "PBEsol": 5.19, "LDA": 5.37, "methods_agree_on_the_sign": "yes"}, "the wurtzite phase's thickness coupling kt², in %": {"r²SCAN+rVV10": 9.2, "r²SCAN": 8.6, "PBEsol": 10.4, "LDA": 11.1, "methods_agree_on_the_sign": "yes"}, "the wurtzite phase's C33, in GPa": {"r²SCAN+rVV10": -59, "r²SCAN": -57, "PBEsol": -59, "LDA": -63, "methods_agree_on_the_sign": "yes"}}, "r²SCAN+rVV10_structure_of_the_wurtzite_phase": {"cell_A": [[9.73, 0.0, 0.0], [0.0, 11.235, 0.0], [0.0, 0.0, 9.874]], "fractional_positions": {"Al": "0.9995 0.0014 0.9989; 0.1607 0.2504 0.0007; 0.9969 0.1645 0.2491; 0.1566 0.4116 0.2523; 0.9972 0.0014 0.5010; 0.1574 0.2530 0.4945; 0.9923 0.1672 0.7528; 0.1559 0.4177 0.7545; 0.9975 0.5001 0.0012; 0.0022 0.6617 0.2543; 0.1626 0.9248 0.2559; 0.9949 0.4956 0.5023; 0.1551 0.7556 0.4990; 0.9913 0.6619 0.7520; 0.1592 0.9233 0.7571; 0.3323 0.1703 0.2611; 0.5036 0.4073 0.2552; 0.5065 0.2490 0.4916; 0.3341 0.4911 0.9996; 0.5062 0.7536 0.9904; 0.5033 0.9305 0.2581; 0.5075 0.7556 0.5009; 0.5065 0.9197 0.7530; 0.8313 0.2465 0.0013; 0.6697 0.1628 0.2524; 0.6719 0.9992 0.5005; 0.8337 0.2502 0.4998; 0.6749 0.1643 0.7523; 0.8347 0.4154 0.7522; 0.6666 0.4979 0.9938; 0.8406 0.7521 0.9927; 0.8355 0.9249 0.2525; 0.6741 0.4923 0.5072; 0.8397 0.7547 0.5029; 0.6776 0.6652 0.7549; 0.8362 0.9181 0.7538", "Mg": "0.1539 0.7556 0.9939; 0.3324 0.9998 0.0011; 0.5056 0.2511 0.0011; 0.3318 0.9979 0.4853; 0.5069 0.4158 0.7513; 0.3308 0.4891 0.4939; 0.6703 0.9999 0.9966; 0.8390 0.4099 0.2470", "Ta": "0.3309 0.1664 0.7365; 0.3292 0.6679 0.2485; 0.3321 0.6670 0.7509; 0.6712 0.6686 0.2419", "N": "0.0001 0.0003 0.1944; 0.1655 0.2485 0.1944; 0.9978 0.1646 0.4432; 0.1495 0.4125 0.4406; 0.9978 0.0038 0.6931; 0.1556 0.2552 0.6911; 0.9993 0.1690 0.9440; 0.1644 0.4168 0.9468; 0.0115 0.5073 0.1907; 0.1640 0.7522 0.2068; 0.9976 0.6643 0.4471; 0.1491 0.9116 0.4449; 0.9986 0.5000 0.6961; 0.1601 0.7512 0.6966; 0.9875 0.6576 0.9394; 0.1553 0.9248 0.9411; 0.3326 0.0028 0.2189; 0.5002 0.2456 0.2128; 0.3291 0.1825 0.4554; 0.5159 0.4141 0.4461; 0.3332 0.9936 0.7014; 0.5065 0.2384 0.6881; 0.3210 0.1775 0.9285; 0.5003 0.4287 0.9571; 0.3309 0.4965 0.2028; 0.4980 0.7562 0.1913; 0.3340 0.6803 0.4445; 0.5159 0.9099 0.4462; 0.3173 0.5050 0.7031; 0.5080 0.7455 0.6928; 0.3412 0.6606 0.9482; 0.4999 0.9053 0.9372; 0.6686 0.9977 0.2069; 0.8332 0.2360 0.1922; 0.6712 0.1634 0.4476; 0.8337 0.4152 0.4545; 0.6711 0.9975 0.6945; 0.8349 0.2513 0.6929; 0.6780 0.1714 0.9362; 0.8336 0.4158 0.9489; 0.6573 0.5059 0.1926; 0.8424 0.7512 0.1940; 0.6699 0.6661 0.4397; 0.8359 0.9151 0.4453; 0.6812 0.5085 0.6966; 0.8339 0.7518 0.6933; 0.6707 0.6684 0.9524; 0.8468 0.9098 0.9422"}}, "run_times": ["one phase's search with PET-MAD, and its r²SCAN+rVV10 relaxations in our DFT code, 2 runs (96 atoms): 186 to 250 s each on 8 vCPUs (AMD EPYC).", "one phase's r²SCAN+rVV10 relaxations in our DFT code as a clamped film, with starts and steps from PET-MAD (96 atoms): 199 s on 8 vCPUs (Intel Xeon).", "r²SCAN+rVV10 relaxations and responses to fields and strains, for 1 phase, in our DFT code (96 atoms): 710 s on 16 vCPUs (AMD EPYC).", "the phases relaxed again in r²SCAN, in our DFT code, with steps from PET-MAD (96 atoms): 120 s on 8 vCPUs (Intel Xeon).", "r²SCAN relaxations and responses to fields and strains, for 1 phase, in our DFT code (96 atoms): 695 s on 16 vCPUs (Intel Xeon).", "the phases relaxed again in PBEsol, in our DFT code, with steps from PET-MAD (96 atoms): 67 s on 8 vCPUs (Intel Xeon).", "PBEsol relaxations and responses to fields and strains, for 1 phase, in our DFT code (96 atoms): 399 s on 16 vCPUs (Intel Xeon).", "the phases relaxed again in LDA, in our DFT code, with steps from PET-MAD (96 atoms): 279 s on 8 vCPUs (Intel Xeon).", "LDA relaxations and responses to fields and strains, for 1 phase, in our DFT code (96 atoms): 506 s on 16 vCPUs (Intel Xeon).", "HSE06 single points in our DFT code, with a search for lower electronic states (96 atoms): 249 s on 16 vCPUs (Intel Xeon)."]}